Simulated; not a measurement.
{"fragment": "C2H6", "formula": "C2H6", "face": "HfSi(210)", "about": "Part of a network of reactions for the thermal atomic layer deposition of HfSi on itself. The slab was cut from the crystal at rev-vdW-DF2's lattice (a = 6.878, b = 3.778, c = 5.234 Å), and is 6.0 Å thick, with its lowest 42% of atoms held and Si outermost. In rev-vdW-DF2 it had the lowest surface energy of 39 endings of 9 low-index faces that aren't polar, each in its smallest cell, at chemical potentials midway between those of the film's equilibria with its two neighbouring solids. In rev-vdW-DF2's tests of this slab with Cl, CO and an adatom, a finer k-mesh than the energies' moved an energy of adsorption by up to 0.004 eV (0.2%), a wider cell (where the site was the same) by 0.009 eV (0.5%), and more held layers by 0.07 eV (4.1%), where the percentages are of those energies' mean size.", "method": "Plane-wave PAW DFT. rev-vdW-DF2 made the structures and vibrations, from starts that learned potentials proposed, and r²SCAN+rVV10, optB88-vdW and RPBE are single points on those structures. optB88-vdW is close kin to rev-vdW-DF2, so their agreement shows little, and RPBE has no dispersion, so it binds large fragments too weakly. A star marks what is adsorbed. Each fragment is alone in its cell on a clean face, where a film that grows is crowded and rough. Energies are electronic, with no zero-point energy unless they say so. The slab is Hf24Si24, with its lowest 20 atoms held, in a cell of 1.07 nm² by 22.5 Å, with a dipole correction. Its k-mesh is 2×2 shifted for structures and 3×3 for energies, which are extrapolated from a Gaussian smearing of 0.2 eV. Each energy had a search for lower electronic states. rev-vdW-DF2's also tested for a magnet, and the other methods have spin only where it found one. Free molecules and solids were relaxed in rev-vdW-DF2 too, in cells and meshes of their own, and each method has one cutoff for them and the slab. Atoms count as bonded within 1.22 times the sum of their covalent radii plus 0.1 Å, and hollows of different stacking aren't told apart. Wavenumbers are with the slab held still, so by the reduced mass the stretch of a bond to one of its atoms is too low, by up to about half where that atom is much the lighter.", "search": "The learned potential PET-MAD relaxed 40 starts, which were made by docking it at random sites. It then tried 16 changes to the lowest. Another learned potential relaxed 96 more starts. DFT relaxed 5 of the proposed structures.", "known_errors": ["Against 9 binding energies of H, O and small molecules on Ru, Rh and Ir, derived from measurements, the mean absolute error was 0.33 eV (29% of the mean size) in rev-vdW-DF2, 0.49 (43%) in r²SCAN+rVV10, 0.33 (29%) in optB88-vdW and 0.29 (25%) in RPBE. In rev-vdW-DF2, all of them were too strong. RPBE's error is mostly that of NH₃ and two alkanes, which it binds too weakly or not at all. In rev-vdW-DF2, 7 differences between them of over 0.2 eV (0.61 on average) were 25% off, and 100% had the right sign. So rev-vdW-DF2 missed our pass mark (0.2 eV and 25%, with differences under 50% off and 85% right in sign). Trends between faces are barely tested. No measured case had a halogen, a precursor or a large ligand, or was on Mo or a compound.", "A random 75 early fragments were searched again, about three times as hard and from another seed. In rev-vdW-DF2 that found a state over 0.1 eV lower (3% of a mean formation energy) in 6 of them, by at most 0.8 eV. The larger ones among them had had about 50 to 65 starts on PET-MAD, where later ones have 112."], "adsorption_energy_eV": {"reaction": "C2H6(g) → C2H6*", "rev-vdW-DF2": -0.42, "r²SCAN+rVV10": -0.48, "optB88-vdW": -0.45, "RPBE": 0.06, "range": "0.54 eV, 153% of their mean size (0.06 eV without RPBE)", "signs": "differ, but only by RPBE's"}, "formation_energy_eV": {"reaction": "2 CH4(g) → C2H6* + H2(g)", "rev-vdW-DF2": 0.29, "r²SCAN+rVV10": 0.32, "optB88-vdW": 0.26, "RPBE": 0.89, "range": "0.63 eV, 143% of their mean size (0.06 eV without RPBE)", "signs": "agree"}, "desorption": {"about": "Whole, by detailed balance with an ideal gas, assuming that every collision sticks with no barrier, on 15 sites a nm². It may react sooner. The adsorbate's atoms vibrate harmonically on a rigid slab, with imaginary modes and those under 50 cm⁻¹ raised to that, which understates the entropy of what is loosely bound.", "°C": [200, 300, 400], "rev-vdW-DF2_zero_point_change_on_adsorbing_eV": 0.02, "free_energy_of_adsorption_at_10_Pa_eV": {"rev-vdW-DF2": [0.63, 0.84, 1.04], "r²SCAN+rVV10": [0.57, 0.78, 0.98], "optB88-vdW": [0.6, 0.81, 1.02]}, "log10_rate_constant_per_s": {"rev-vdW-DF2": [10.9, 11.5, 11.9], "r²SCAN+rVV10": [10.2, 11.0, 11.4], "optB88-vdW": [10.6, 11.2, 11.7], "range": [0.7, 0.5, 0.5]}, "unbound_at_this_structure_or_too_weakly_bound_for_a_rate_in": ["RPBE"]}, "in_rev-vdW-DF2": {"bonded": "C to 1 Hf", "bonds_to_the_slab_Å": {"C1–Hf(s)": [2.83]}, "own_bonds_Å": {"C1–H2": 1.1, "C1–H3": 1.11, "C1–H4": 1.12, "C1–C5": 1.52, "C5–H6": 1.1, "C5–H7": 1.1, "C5–H8": 1.1}, "bader_charge_e": -0.04, "bader_charges_e": {"C1": -0.03, "H2": 0.03, "H3": -0.04, "H4": -0.04, "C5": 0.04, "H6": 0.0, "H7": 0.0, "H8": 0.0}, "work_function_eV": {"clean": 4.4, "with_it": 3.99}, "d_band_centre_of_the_bonded_atoms_when_clean_eV": 1.36, "largest_move_of_a_slab_atom_Å": 0.07, "wavenumbers_cm-1": "7i 59 85 121 161 186 370 781 846 988 1145 1203 1305 1364 1415 1443 1448 1489 2763 2828 2944 2999 3016 3019", "poses_and_their_eV_above_it_on_the_structures_mesh": [["C to 1 Hf", 0.0], ["C to 1 Hf", 0.02]], "structure_Å": "C1 0.00 0.00 2.47; H2 -0.67 -0.69 2.99; H3 0.74 -0.64 1.93; H4 -0.66 0.56 1.76; C5 0.71 0.97 3.40; H6 -0.01 1.59 3.94; H7 1.32 0.43 4.14; H8 1.38 1.64 2.84; Hf(s) 0.17 -0.10 -0.36"}, "run_times": ["a search for a fragment's poses with the learned potential PET-MAD (56 atoms): 219 s on 16 vCPUs (Intel Xeon).", "relaxations with a learned potential, and not DFT (56 atoms): 12 s on one shared H100.", "rev-vdW-DF2 relaxation of a slab, 6 runs (48 to 56 atoms): 69 to 372 s each on 16 vCPUs (AMD EPYC, Intel Xeon).", "rev-vdW-DF2 single point on a slab, with a search for lower electronic states, 3 runs (48 to 56 atoms): 25 to 384 s each on 16 vCPUs (Intel Xeon).", "r²SCAN+rVV10 single point on a slab, with a search for lower electronic states, 2 runs (48 to 56 atoms): 90 to 238 s each on 16 vCPUs (AMD EPYC).", "optB88-vdW single point on a slab, with a search for lower electronic states, 2 runs (48 to 56 atoms): 50 to 94 s each on 16 vCPUs (AMD EPYC).", "RPBE single point on a slab, with a search for lower electronic states, 2 runs (48 to 56 atoms): 24 to 30 s each on 16 vCPUs (AMD EPYC).", "rev-vdW-DF2 force constants of an adsorbate by finite differences in the DFT code, 2 runs (56 atoms): 544 to 620 s each on 16 vCPUs (AMD EPYC, Intel Xeon)."]}